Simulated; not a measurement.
{"film": "amorphous In–Ga–Zn oxide (In:Ga:Zn = 3:1:1)", "defect": "one H in an oxygen vacancy", "method": "Plane-wave PAW DFT in VASP 6.6.1, with the potentials In_d, Ga_d_GW, Zn, O and H, at 450 eV, in a periodic amorphous cell of about 72 metal atoms, made self-consistent at the one k-point (¼, ¼, ¼). Each run begins with a rough one in PBEsol, which in a charged cell gives a BRMIX warning, as it starts from neutral atoms. Every run is a single point at a structure that r²SCAN relaxed in our DFT code, in a cell that a learned potential had quenched. A defect's structure is a minimum from a search about one site. It needn't be the lowest there, nor its charge the stable one. The cell has one defect for about 100 O, and a uniform background cancels any charge. Its O are matched to the perfect film's by the least movement, which also names any vacant site, and a distance from the defect is from the nearest of that site and its H. r²SCAN and LAK are meta-GGAs, and HSE06 is a screened hybrid. A quadrupole coupling, as NMR sees it, is C_Q = eQV_zz/h, where V_zz is the largest principal value in size of the electric field gradient at the nucleus, with the atoms at rest and no spin. η is that tensor's asymmetry, from 0 to 1, and near 1 the sign of C_Q means little. Q is 2.85783 for ²H, −25.58 for ¹⁷O, 772 for ¹¹⁵In, 107 for ⁷¹Ga and 122 for ⁶⁷Zn, in mb (Pyykkö, Mol. Phys. 116, 1328, 2018), the last good to 8%. The cores are frozen, so their polarisation is left out. The atoms described are any H, any hydroxyl's O, the nearest metal to any H on metal and, where electrons are trapped, the nearby metal or pair of metals whose spheres gain most s electrons in r²SCAN. Beside an H, those must also match the metals that hold the electrons in our DFT code. If that leaves no O or no metal, the most changed one is added, which is that within 4 Å whose 1s level the defect moves most, up or down. In, Ga and Zn count as bonded to O within 2.65, 2.35 and 2.5 Å, and to H within 2.45, 2.2 and 2.25, and H to O within 1.3.", "film's_making": "The film is modelled by 8 cubic, periodic and stoichiometric cells of 168 atoms, with no surface and no hydrogen of their own. A learned potential cooled each from a melt, at 10 K/ps from 1,900 to 700 K, at no pressure. r²SCAN relaxed the cells to zero pressure, though a cube keeps a shear stress of about 1 GPa, and aged them: it put a vacancy (neutral, and +2) or a proton at each O, or a hydride beside each metal atom, relaxed, undid that and relaxed again, and kept any form that was over 0.04 eV lower with no O–O or metal–metal bond. A wider search can still find lower ones. A sputtered or ALD film isn't made so, and its structure may differ.", "known_errors": "Against PySCF's r²SCAN with all electrons in 11 small molecules, the gradients at In, Ga and Zn were on average 10 to 12% too small with the usual potentials, and 2 to 4% with semicore ones, which free the next s and p shells. With either they were about 4% too small at O, and 3% too large at H. In four cells of amorphous InGaZnO₄, semicore potentials raised In's by 10%, Ga's by 9% and Zn's by 4%. No value here is corrected for that. In five defects' cells with the usual potentials, a cutoff of 600 eV or four k-points moved an element's in r²SCAN by under 1% on average. No larger cell was tried, and no second code has repeated a film.", "lab_check": "Against seven measured couplings of Zn, Ga and O in crystalline oxides and hydroxides, r²SCAN's median miss was 20%, which misses our bar of 15%, LAK's 20% and HSE06's 18%. r²SCAN's were 20 to 26% too small at three Ga, 43% at the one Zn, and up to 17% too large at three O. With semicore potentials, which we tried afterwards, its median miss was 18%. We found none at In or H, or in a film.", "series": "Quadrupole couplings: single H atoms in oxygen vacancies in amorphous In–Ga–Zn oxide (In:Ga:Zn = 3:1:1)", "cell": {"name": "cell 4, site 144", "atoms_with_no_defect": "In42 Ga14 Zn14 O98", "side_Å": 13.01, "film's_density_g/cm³": 6.27}, "charge": "+1", "hydrogen_is": "H on metal", "metals_about_the_vacant_site_in_the_perfect_film": "InZn3", "atoms_within_4_Å_of_the_defect_or_described_below,_by_their_numbers_in_this_cell,_xyz_in_Å": "the vacant site: 0.66 0.06 0.25; H 167: 0.00 0.00 0.00; Zn 57: 0.00 -0.84 -1.57; In 23: -0.66 0.12 1.78; Zn 56: 2.43 -0.15 1.57; O 125: 3.27 0.49 0.00; O 154: -0.72 -2.17 1.37; O 92: 1.08 0.33 2.90; O 117: 0.67 2.37 -1.20; Zn 65: 2.31 2.20 -0.15; O 103: -1.95 -0.67 -1.92; O 139: 1.61 -0.35 -2.63; O 80: -0.95 2.25 1.93; Zn 64: 3.19 -0.91 -1.52; Ga 47: -3.22 -0.23 -0.71; O 102: -0.11 -2.82 -1.85; O 126: 2.74 -2.00 2.03; Zn 68: 1.57 1.60 -2.72; O 97: 2.17 2.98 1.63; O 116: -3.47 1.46 0.10; In 9: 0.97 -3.06 2.45; O 150: -2.39 -0.48 2.97; In 21: -0.77 -3.90 -0.15", "nuclei": [{"nucleus": "²H of atom 167", "is": "an H on metal", "neighbours_(and_how_many_O_each_metal_has)": "Zn at 1.78 Å (3 O), In at 1.91 Å (4 O); nearest O at 2.67 and 2.74 Å", "C_Q_MHz": {"r²SCAN": 0.06, "LAK": 0.062, "HSE06": 0.063}, "η": {"r²SCAN": 0.11, "LAK": 0.12, "HSE06": 0.11}}, {"nucleus": "¹⁷O of atom 92", "is": "the most changed O within 4 Å", "neighbours_(and_how_many_O_each_metal_has)": "Zn at 1.95 Å (4 O), In at 2.08 Å (4 O), In at 2.20 Å (6 O), Zn at 2.22 Å (5 O)", "from_the_defect_Å": 2.69, "in_the_perfect_film": "In at 2.08 Å (5 O), Zn at 2.10 Å (5 O), Zn at 2.11 Å (5 O), In at 2.13 Å (6 O)", "moved_from_there_Å": 0.13, "in_the_perfect_film_in_r²SCAN": {"C_Q_MHz": 4.26, "η": 0.05}, "C_Q_MHz": {"r²SCAN": 5.04, "LAK": 4.78, "HSE06": 5.23}, "η": {"r²SCAN": 0.24, "LAK": 0.23, "HSE06": 0.25}}, {"nucleus": "⁶⁷Zn of atom 57", "is": "the nearest metal to an H on metal", "neighbours": "O at 1.99, 1.99 and 2.00 Å; H at 1.78 Å; nearest metal In at 3.10 Å", "from_the_defect_Å": 1.78, "in_the_perfect_film": "O at 1.96, 2.03, 2.03 and 2.04 Å; nearest metal Zn at 3.12 Å", "moved_from_there_Å": 0.23, "in_the_perfect_film_in_r²SCAN": {"C_Q_MHz": 20.6, "η": 0.44}, "C_Q_MHz": {"r²SCAN": 21.5, "LAK": 21.7, "HSE06": 21.8}, "η": {"r²SCAN": 0.57, "LAK": 0.57, "HSE06": 0.61}}], "other_atoms_within_4_Å": {"columns": "the atom (and its neighbours), its distance from the defect in Å, C_Q in MHz in the perfect film in r²SCAN, the same here in r²SCAN, LAK and HSE06, and η here in r²SCAN", "rows": ["In 23 (4 O and 1 H, was 5 O) 1.91 -169 83 82 88 0.25", "Zn 56 (4 O, was 5 O) 2.22 17.8 27.3 27.9 27.9 0.80", "O 125 (InZn3) 2.66 2.26 1.85 1.82 1.89 0.43", "O 154 (In4) 2.67 2.79 3.03 2.86 3.18 0.74", "O 117 (GaZn2) 2.73 4.88 4.25 4.00 -4.39 0.97", "Zn 65 (4 O) 2.74 26.0 26.2 26.6 26.5 0.07", "O 103 (InGaZn) 2.82 4.79 4.23 3.97 4.38 0.73", "O 139 (Zn4) 3.07 -0.81 -0.85 0.85 -0.88 0.97", "O 80 (In4) 3.11 2.52 -2.50 2.38 -2.60 0.98", "Zn 64 (4 O) 3.24 -14.3 -17.3 -17.5 -18.0 0.05", "Ga 47 (4 O) 3.31 -24.1 -23.6 -23.6 -24.9 0.89", "O 102 (In3Zn) 3.37 2.62 2.55 2.37 2.62 0.49", "O 126 (In2GaZn) 3.42 2.44 2.68 2.51 2.82 0.44", "Zn 68 (4 O) 3.48 25.1 41.9 42.6 42.3 0.30", "O 97 (In2Zn2) 3.57 1.93 -1.50 -1.42 -1.49 0.92", "O 116 (In2Ga2) 3.76 3.61 3.65 3.42 3.80 0.23", "In 9 (5 O) 3.83 211 209 207 222 0.52", "O 150 (In3Zn) 3.84 -3.20 -3.14 -3.05 -3.20 0.46", "In 21 (6 O) 3.98 220 233 231 244 0.88"]}, "run_times": ["r²SCAN ground state, with core levels and field gradients, in VASP, 2 runs (168 atoms): 487 to 842 s each on 16 vCPUs (AMD EPYC).", "LAK ground state, with core levels and field gradients, in VASP (168 atoms): 934 s on 16 vCPUs (AMD EPYC).", "HSE06 ground state, with core levels and field gradients, in VASP (168 atoms): 3,817 s on 16 vCPUs (AMD EPYC)."]}